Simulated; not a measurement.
{"formula": "MgNiCoF6", "space_group": "P-31c", "property": "magnetic ordering temperature, exchange couplings and magnons", "method": {"name": "r²SCAN+U (U = 2.4 eV on Ni and 2.3 eV on Co) fit to collinear orders' energies, with a classical Monte Carlo", "program": "The DFT code and UppASD 6.0.2", "known_error": "On oxides and fluorides with a U it was mostly too low, and came within a quarter of the measured ordering temperature for 7 of 9 in our first test but only 1 of 11 in a second, where it gave 0.1 to 2 times the measured one, and it was far too high for a ferromagnetic iodide."}, "notes": ["The couplings are from the energies of collinear orders, with the relaxed crystal held. 12 runs were made, in cells of up to 36 atoms. The k-meshes have 24 to 48 points.", "In a ferrimagnet the Curie–Weiss temperature describes only the susceptibility far above the transition, and says little about the transition itself.", "The magnons are from linear spin-wave theory without anisotropy.", "The Curie–Weiss temperature is much rougher than an ordering temperature, and can have the wrong sign where couplings compete.", "A coupling's neighbours are the number of such pairs that an atom of its first site has, on average.", "With a U the couplings and magnons may still be too strong. Classical spins order too low, which can hide that in the temperature.", "The remaining notes are on the crystal's structure and ground state.", "In our tests on five chlorides and bromides, the gap in r²SCAN with a U was up to 1.5 eV too narrow. We have tested no fluoride, whose gap may be several eV too narrow.", "r²SCAN+U can choose the wrong magnetic order, or give one to a crystal that really has none."], "caution": "Some of these results are doubtful; see the notes after them.", "values": {"curie_temperature_K": 34, "mean_field_temperature_K": 48, "curie_weiss_temperature_K": -46, "model_keeps_the_order": true, "magnon_bandwidth_meV": 13, "spin_wave_stiffness_meV_Å2": 104, "exchange_stiffness_pJ_per_m": 0.42, "mean_spins_with_what_they_induce_μB": {"Ni": 2.0, "Co": 3.0}, "chief_couplings": [{"pair": "Ni–Co", "distance_Å": 3.67, "neighbours": 6, "spins": "opposed", "J_meV": -2.12}, {"pair": "Ni–Co", "distance_Å": 6.3, "neighbours": 6, "spins": "opposed", "J_meV": -0.02}, {"pair": "Co–Co", "distance_Å": 5.12, "neighbours": 6, "spins": "parallel", "J_meV": 0.01}, {"pair": "Co–Co", "distance_Å": 5.26, "neighbours": 6, "spins": "parallel", "J_meV": 0.01}, {"pair": "Ni–Ni", "distance_Å": 6.72, "neighbours": 6, "spins": "parallel", "J_meV": -0.14}]}, "structure": {"cell": {"a": 5.116, "c": 8.71}, "sites": [["Mg", "2c", "1/3", "2/3", 0.25], ["Ni", "2b", 0, 0, 0], ["Co", "2d", "2/3", "1/3", 0.25], ["F", "12i", 0.0091, 0.3363, 0.1285]], "relaxed_in": "r²SCAN+U (U = 2.4 eV on Ni and 2.3 eV on Co)", "starting_structure": "a calculated one from the Alexandria database"}, "ground_state": {"method": "r²SCAN+U", "program": "dft", "energy_above_hull_meV_per_atom": 40, "magnetic_order": "ferrimagnetic"}, "notes_on_the_results": {"notes": ["They are fitted to E = −Σ J e·e over pairs of unit vectors, so a positive J favours parallel spins. There are 7 couplings, out to 6.7 Å, which take in those of longer bonds. Of the couplings, 2 are too small to tell from none, and taken as none. The fit has no separate term for one bond within that reach, at 6.72 Å, so its coupling is either missing or taken in by others. The fit misses the energies by 0.01 meV per spin, where those energies span 13 meV per spin.", "All of one atom's couplings add up to: Ni +12.0, Co +13.0 meV. In such a sum each counts as positive where it favours this order. In the model, parallel spins lie 13 meV per spin above this order, with the structure held.", "In the model this order is stable against every small turn, so no spiral, canting or other order lies lower.", "With the same couplings, quantum spins that all had one S would have mean-field and Curie–Weiss temperatures (S + 1)/S times as large as these classical ones. But the model's moments differ in size, and if the real spins do too, no such factor holds."]}, "run_times": {"this_property": ["r²SCAN+U single point, 5 runs (18 atoms, 48 k-points, spin-polarised): 12 to 25 s each on 4 vCPUs (AMD EPYC), summing to 92 s.", "r²SCAN+U single point, 7 runs (36 atoms, 24 k-points, spin-polarised): 12 to 27 s each on 16 vCPUs (AMD EPYC), summing to 2.2 min.", "UppASD, classical Heisenberg Monte Carlo temperature scan with the model's ground state and spin waves (4 spins and 42 couplings per cell, supercells of some thousands of spins): 20 s on 16 vCPUs (AMD EPYC).", "Together these used 46 vCPU-minutes."]}}